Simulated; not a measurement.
{"formula": "Li4Y3BiS8", "space_group": "R-3m", "property": "Bader charges", "method": {"name": "r²SCAN, with Bader's analysis of the density", "program": "our DFT code", "known_error": "In our tests on over 100 crystals, our DFT code's and VASP's mean charges of an element differed by 0.01 e in the median, and by about 0.3 e at most, in perchlorates, where our DFT code's match a calculation with all the electrons."}, "notes": ["Sites are numbered by element in the order of the structure's list, and are given only where an element's atoms differ by 0.05 e or more.", "A Bader charge is not an oxidation state: in a salt it's usually smaller, and in an alloy it also counts how the atoms share the space.", "Our own script averages the atoms' charges, and gives any maximum of the density on a bond between two like atoms of a non-metal or metalloid to those atoms.", "The values leave out spin–orbit coupling.", "The remaining notes are on the crystal's structure and ground state.", "Without spin–orbit coupling, the gap in r²SCAN of a compound of Pb, Bi or Po can be far wider than the real one, as it is in PbTe and Bi₂Te₃.", "With spin–orbit coupling a gap in r²SCAN is usually too narrow, so it needn't be nearer the real one than the gap without."], "structure": {"cell": {"a": 7.86, "c": 18.608}, "sites": [["Li", "3a", 0, 0, 0], ["Li", "9e", 0.5, 0, 0], ["Y", "9d", 0.5, 0, 0.5], ["Bi", "3b", 0, 0, 0.5], ["S", "6c", 0, 0, 0.2494], ["S", "18h", 0.1637, 0.8363, 0.0823]], "relaxed_in": "r²SCAN", "starting_structure": "a calculated one from the Alexandria database"}, "values": {"mean_charges_e": {"Li": 0.91, "Y": 2.02, "Bi": 1.39, "S": -1.39}, "charges_of_unlike_sites_e": {"S1": -1.47, "S2": -1.36}, "mean_basin_volumes_Å3": {"Li": 4.0, "Y": 14.2, "Bi": 20.6, "S": 31.6}}, "ground_state": {"method": "r²SCAN", "program": "our DFT code", "energy_above_hull_meV_per_atom": 3, "magnetic_order": "none"}, "run_times": {"this_property": ["Our DFT code, r²SCAN single point with Bader charges (16 atoms, 5×5×5 k-mesh): 23 s on 4 vCPUs (Intel Xeon)."]}}